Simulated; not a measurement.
{"formula": "NiRh2S4", "space_group": "Fd-3m", "property": "orbital make-up of the electronic states", "method": {"name": "r²SCAN, with Löwdin's projections of the states", "program": "our DFT code", "known_error": "In our tests on 61 crystals, our DFT code and VASP agreed within 0.05 eV on a centre and 1 point on a share nine times in ten, but another choice of orbitals often changes a share by 10 to 60% of itself, and typically moves a centre by 0.1 eV, or by 0.3 for an early metal's d and 0.7 for a metal's p."}, "notes": ["Our DFT code projects the states on free atoms' orbitals, made orthogonal by Löwdin's method, and our own script averages over energy, so counts and shares are approximate.", "A shell's centre is the mean energy of the middle 80% of its filled states, over all its element's atoms, and its marks are the means around their 10% and 90% points. Its count includes its share of the bonds, so a formally empty shell has one too.", "Energies are from the Fermi level, and states are counted down to −12 eV, or −17 for S 3p. A shell may have gaps between its marks, so its centre is a mean and needn't be a level. Weight in a distant band can pull a mark far out, and the centre too.", "Densities of states are of both spins, and are converged to about 5%, except beside narrow peaks and in dips. Those at the Fermi level are averaged over about 0.1 eV, so beside a steep edge they take in its tail.", "The rest of the states lies in shells that aren't named, such as most elements' outer s, or in no orbital, as between the atoms. Most metals' empty p shells aren't projected on, so their neighbours' counts and shares take in part of that weight.", "The remaining notes are on the crystal's structure and ground state.", "Without a U, r²SCAN can turn an insulating sulfide or selenide with moments into a metal, as r²SCAN did GaV₄S₈ in our tests, though most such metals had no gap in HSE06 either."], "caution": "The crystal's structure or ground state is in some doubt; see the notes after the results.", "structure": {"origin_choice": 2, "cell": {"a": 9.682}, "sites": [["Ni", "8a", 0.125, 0.125, 0.125], ["Rh", "16d", 0.5, 0.5, 0.5], ["S", "32e", 0.2554, 0.2554, 0.2554]], "relaxed_in": "r²SCAN", "starting_structure": "a calculated one from the Materials Project"}, "values": {"filled_shells": {"Ni 3d": {"electrons_per_atom": 8.7, "centre_eV": -2.02, "lower_mark_eV": -4.5, "upper_mark_eV": -0.6}, "Rh 4d": {"electrons_per_atom": 7.8, "centre_eV": -2.98, "lower_mark_eV": -5.8, "upper_mark_eV": -1.0}, "S 3p": {"electrons_per_atom": 4.4, "centre_eV": -4.34, "lower_mark_eV": -6.4, "upper_mark_eV": -1.1}}, "states_at_the_fermi_level_per_eV_per_atom": 0.5, "mean_states_per_eV_per_atom_in_ranges_from_the_fermi_level": {"−1.5 to 0 eV": 0.91, "−0.3 to 0 eV": 0.57, "0 to 0.3 eV": 0.47, "0 to 1.5 eV": 0.27}, "shares_at_the_fermi_level_percent": {"S 3p": 41, "Ni 3d": 31, "Rh 4d": 23, "the rest": 5}, "states_at_the_fermi_level_per_eV_per_atom_of_its_element": {"Ni 3d": 1.07, "Rh 4d": 0.4, "S 3p": 0.36}}, "ground_state": {"method": "r²SCAN", "program": "our DFT code", "energy_above_hull_meV_per_atom": 0, "magnetic_order": "antiferromagnetic"}, "notes_on_the_results": {"notes": ["Within 1.5 eV of the Fermi level the density of states, per eV and atom and averaged over about 0.1 eV, is highest (1.67) at −1.40 eV. It stays above half of that from −2.58 to −1.02 eV. Unaveraged, it is under 0.002, as in a gap or a very light band, from about +0.52 to +1.12 eV.", "The remaining notes are on the crystal's structure and ground state.", "Only some starts reach its moments, and DFT often gives such a metal moments that the real one lacks, so this one's may not be real."]}, "run_times": {"this_property": ["Our DFT code, r²SCAN single point with density of states (28 atoms, 6×6×6 k-mesh, 11×11×11 k-mesh for the density of states, spin-polarised): 3.1 min on 16 vCPUs (AMD EPYC)."]}}